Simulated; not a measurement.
{"material": "amorphous SiO₂/largely crystalline HfO₂ with an oxide layer of 75% Mo and 25% Ba", "family": "dipole layers between amorphous silica and largely crystalline hafnia", "design": {"dopant": "Mo", "codopant": "Ba", "share": 25}, "added_cations_1e14_per_cm2": {"Ba": 1.81, "Mo": 5.44}, "method": "Learned potentials made this structure. NEP89 quenched the two films, and PET-MAD relaxed them, and then, with every mass set to 25 u, melted the middle of the stack at 5000 K, held it at 3200 K for 4.5 ps, cooled it to 1400 K in 9 ps and then to 100 K, and relaxed it. r²SCAN at 500 eV (PAW, Γ point, dipole correction) then relaxed it for up to 12 steps, towards 0.12 eV/Å. Atoms tagged 0 stayed where the potentials put them, and those tagged 2 moved as one body. The undoped stacks' and crystalline oxides' values were calculated beforehand in the DFT code, with the same PAW files. A threshold shift is the vacuum step of a blank, which is the same stack with a layer of HfO₂, less this stack's.", "check_against_measurements": "This method missed its check: for six elements, differences between mean shifts were 0.32 V off, where 0.25 was allowed and predicting no change gives 0.44. That supports a large change's direction, and not its size. The other quantities are unchecked. No measured shift was compared for Ba. No measured shift was compared for Mo.", "limits": "There is no silicon channel, gate metal or fixed charge, and the layer was put at the interface by hand. The potentials have no explicit long-range electrostatics. PET-MAD's energies favour large dipoles more than r²SCAN's do, so it probably exaggerates differences between layers. The slab's free faces can set its gap. The melt's height is fixed by an assumed volume for each oxide, which the added thickness mostly repeats.", "note": "This is one small glass. Its step scatters from glass to glass by 0.6 to 1.2 V, depending on the layer, so only the mean of many is a prediction. A state's shares are as the DFT code divides it among the atoms, and another division would give other shares.", "zero_of_the_shifts": "The blank only adds HfO₂ to HfO₂, which should shift nothing, yet its vacuum step lies 0.26 ± 0.05 V from that of the stack with no layer, for an unknown cause. So the zero of these shifts is unsure by about that much, and those from the blank were mostly more negative than the measured ones.", "threshold_shift_of_all_cells_V": {"mean": -0.727, "standard_error": 0.089, "cells": 125, "mean_from_the_stack_with_no_layer": -0.458}, "r2SCAN": {"vacuum_step_hafnia_less_silica_eV": -0.378, "slab_gap_eV": 1.456, "highest_filled_state_shares": {"O": 0.95, "Si": 0.0, "Hf": 0.05, "Mo": 0.0, "Ba": 0.0}, "lowest_empty_state_shares": {"O": 0.37, "Si": 0.03, "Hf": 0.0, "Mo": 0.6, "Ba": 0.0}, "threshold_shift_V": -1.23, "largest_force_left_eV_per_angstrom": 0.248, "dopants": {"Ba": {"effective_coordination_number": 7.0, "oxygen_bond_angstrom": 2.788, "share_of_its_oxygens_on_Si": 0.27, "share_of_its_oxygens_on_Hf": 0.33}, "Mo": {"effective_coordination_number": 4.09, "oxygen_bond_angstrom": 1.792, "share_of_its_oxygens_on_Si": 0.37, "share_of_its_oxygens_on_Hf": 0.3}}, "Si_O_Si_bridges": 42, "oxygens_on_one_Si": 12, "O_O_bonds": 0}, "structure_from_the_learned_potentials": {"cell_angstrom": [10.5, 10.5, 30.0], "elements": "O O O Si O Si O Si O O O Si Si O Si O Si O O Si O O O Si Si O O O Si Si O Si O Si O Si O Si O Si O O Si O Si O O O O Si O O O O O O O O O O Si O Si O Si O O O O O Si O Hf Hf O Hf O O O O O O Hf O Hf Hf O Hf O Hf O O O O O Hf Hf Hf O O Hf O Hf O O O O Hf Hf O O O Hf O O O Hf O O Hf O O O Hf O O O O O O Hf O Hf O O O Hf O O Hf O O Hf O O O O Mo O O Ba Ba Mo O O O Mo Mo O O Mo O O O O O O O O Mo O O", "tags": "1110100110100011111010010000001110010101011001001011010100111100100011102221121221221211112211121112121211212121221211222122212121112122121212211111111111111111111111111111", "positions_angstrom": [[2.881, 5.665, 9.858], [2.827, 0.094, 12.486], [4.869, 0.233, 9.746], [3.048, 6.274, 8.336], [5.896, 5.938, 9.792], [3.704, 4.766, 5.87], [3.866, 1.414, 7.381], [2.827, 9.272, 11.525], [2.137, 8.116, 12.445], [5.513, 8.206, 5.256], [6.597, 9.07, 16.427], [8.765, 9.824, 6.188], [5.03, 0.634, 8.198], [2.208, 0.648, 5.432], [1.488, 7.794, 13.934], [4.468, 8.946, 11.391], [5.635, 7.222, 8.847], [9.406, 0.546, 11.836], [8.429, 1.692, 9.726], [8.962, 6.721, 6.38], [5.065, 1.443, 12.513], [8.94, 5.704, 7.659], [10.147, 10.12, 5.344], [2.008, 4.734, 13.882], [7.987, 1.631, 8.175], [7.657, 6.452, 5.409], [0.04, 3.918, 8.817], [5.44, 9.821, 7.306], [5.764, 9.775, 5.699], [8.961, 4.293, 8.456], [1.468, 6.207, 14.237], [5.738, 9.576, 10.54], [2.203, 3.188, 10.192], [3.611, 1.467, 5.78], [2.461, 5.691, 5.268], [3.916, 0.759, 13.463], [8.666, 0.412, 7.378], [8.9, 1.957, 11.247], [1.766, 6.825, 7.514], [0.822, 10.188, 9.066], [6.324, 6.992, 7.453], [8.118, 4.534, 9.818], [2.978, 4.41, 10.899], [6.371, 1.542, 8.248], [6.106, 6.777, 5.848], [6.679, 4.763, 11.971], [8.414, 3.063, 7.526], [5.112, 5.533, 5.444], [1.975, 9.568, 10.125], [1.471, 6.856, 5.905], [6.292, 8.491, 9.506], [9.812, 9.736, 9.542], [4.819, 0.511, 5.104], [2.265, 4.786, 12.281], [8.879, 8.308, 6.785], [7.671, 2.451, 12.201], [3.632, 4.993, 7.491], [3.628, 3.132, 5.458], [10.375, 8.118, 13.972], [0.807, 1.32, 9.175], [8.939, 9.753, 10.95], [9.602, 8.497, 11.666], [1.202, 9.896, 5.85], [1.726, 8.403, 5.371], [7.198, 5.566, 10.676], [1.096, 9.805, 7.455], [4.09, 7.516, 8.534], [7.354, 10.024, 5.372], [7.662, 6.484, 19.014], [10.23, 2.878, 11.166], [0.693, 2.805, 9.821], [10.402, 6.494, 5.638], [3.971, 9.491, 24.462], [9.228, 9.486, 24.474], [5.118, 0.738, 24.896], [2.927, 9.312, 20.727], [4.511, 2.867, 19.764], [0.192, 2.486, 23.078], [1.586, 2.273, 19.226], [5.443, 5.99, 23.077], [5.114, 4.241, 24.891], [5.717, 6.174, 15.69], [3.967, 5.988, 24.462], [7.974, 2.486, 22.891], [5.608, 0.863, 19.484], [1.309, 0.738, 23.36], [7.417, 4.42, 17.478], [0.336, 3.968, 19.523], [3.476, 4.725, 14.659], [8.186, 2.476, 20.776], [0.194, 9.488, 23.079], [7.969, 5.99, 22.89], [4.78, 10.307, 14.508], [6.585, 9.556, 19.349], [6.89, 7.672, 21.216], [1.304, 7.737, 23.356], [8.41, 6.059, 20.882], [2.848, 2.384, 20.772], [6.876, 4.327, 20.963], [2.678, 0.743, 24.835], [0.252, 8.007, 19.518], [10.371, 7.732, 24.889], [5.842, 4.165, 19.048], [5.113, 7.738, 24.893], [1.09, 3.52, 14.377], [9.476, 9.602, 19.124], [7.932, 0.738, 24.853], [8.082, 9.502, 20.772], [3.968, 2.488, 24.464], [6.773, 0.8, 21.233], [2.717, 5.984, 22.873], [1.569, 9.674, 19.118], [1.305, 4.236, 23.357], [2.723, 9.499, 22.874], [1.536, 0.709, 21.263], [5.449, 9.491, 23.082], [0.247, 0.717, 19.695], [9.295, 0.698, 21.109], [2.674, 4.239, 24.83], [9.226, 2.484, 24.474], [0.189, 5.985, 23.074], [9.4, 4.199, 20.95], [7.928, 7.739, 24.847], [6.559, 4.239, 23.373], [10.371, 4.235, 24.892], [3.272, 6.732, 16.889], [2.721, 2.486, 22.873], [9.616, 2.375, 19.256], [2.675, 7.74, 24.825], [0.726, 7.887, 17.527], [5.447, 7.739, 19.642], [9.339, 7.861, 21.015], [9.223, 5.984, 24.473], [3.155, 1.803, 14.417], [7.928, 4.237, 24.847], [7.978, 9.496, 22.892], [2.458, 8.727, 17.17], [10.375, 0.735, 24.894], [4.309, 8.02, 21.147], [6.563, 0.739, 23.377], [1.643, 4.052, 21.074], [5.448, 2.488, 23.083], [6.558, 7.739, 23.374], [1.472, 7.904, 21.087], [4.714, 4.106, 17.248], [5.255, 0.816, 17.387], [4.441, 3.781, 11.354], [5.973, 0.079, 15.927], [2.191, 8.606, 15.131], [3.998, 0.567, 20.617], [9.334, 9.306, 16.001], [9.052, 3.425, 14.823], [1.777, 1.802, 15.753], [5.812, 3.472, 14.065], [7.254, 9.967, 11.093], [7.691, 8.024, 13.947], [8.737, 5.597, 17.693], [8.868, 7.304, 12.946], [5.004, 5.895, 19.23], [2.31, 0.301, 16.65], [4.271, 5.446, 16.162], [7.909, 6.836, 11.307], [3.918, 8.79, 18.685], [0.043, 1.374, 15.64], [6.968, 2.316, 19.159], [9.2, 5.656, 13.392], [10.107, 4.423, 17.484], [7.378, 0.979, 15.437], [10.091, 6.01, 19.336], [5.881, 3.158, 12.434], [2.041, 3.062, 16.838], [8.788, 6.606, 16.316]]}, "structure_after_r2SCAN": {"cell_angstrom": [10.5, 10.5, 30.0], "elements": "O O O Si O Si O Si O O O Si Si O Si O Si O O Si O O O Si Si O O O Si Si O Si O Si O Si O Si O Si O O Si O Si O O O O Si O O O O O O O O O O Si O Si O Si O O O O O Si O Hf Hf O Hf O O O O O O Hf O Hf Hf O Hf O Hf O O O O O Hf Hf Hf O O Hf O Hf O O O O Hf Hf O O O Hf O O O Hf O O Hf O O O Hf O O O O O O Hf O Hf O O O Hf O O Hf O O Hf O O O O Mo O O Ba Ba Mo O O O Mo Mo O O Mo O O O O O O O O Mo O O", "tags": "1110100110100011111010010000001110010101011001001011010100111100100011102221121221221211112211121112121211212121221211222122212121112122121212211111111111111111111111111111", "positions_angstrom": [[2.848, 5.691, 9.844], [2.791, 0.152, 12.352], [4.848, 0.217, 9.729], [3.048, 6.274, 8.336], [5.864, 5.899, 9.761], [3.704, 4.766, 5.87], [3.866, 1.414, 7.381], [2.817, 9.307, 11.441], [2.068, 8.177, 12.333], [5.513, 8.206, 5.256], [6.569, 9.363, 16.347], [8.765, 9.824, 6.188], [5.03, 0.634, 8.198], [2.208, 0.648, 5.432], [1.359, 8.019, 13.81], [4.451, 8.939, 11.366], [5.628, 7.207, 8.845], [9.391, 0.508, 11.824], [8.426, 1.687, 9.722], [8.962, 6.721, 6.38], [5.043, 1.457, 12.312], [8.94, 5.704, 7.659], [10.147, 10.12, 5.344], [1.928, 4.999, 13.819], [7.987, 1.631, 8.175], [7.657, 6.452, 5.409], [0.04, 3.918, 8.817], [5.44, 9.821, 7.306], [5.764, 9.775, 5.699], [8.961, 4.293, 8.456], [1.397, 6.459, 14.247], [5.727, 9.571, 10.525], [2.174, 3.217, 10.253], [3.611, 1.467, 5.78], [2.461, 5.691, 5.268], [3.849, 0.89, 13.302], [8.666, 0.412, 7.378], [8.862, 1.931, 11.258], [1.766, 6.825, 7.514], [0.823, 10.223, 9.04], [6.324, 6.992, 7.453], [8.129, 4.568, 9.82], [2.884, 4.488, 10.944], [6.371, 1.542, 8.248], [6.106, 6.777, 5.848], [6.682, 4.71, 11.949], [8.414, 3.063, 7.526], [5.112, 5.533, 5.444], [1.989, 9.582, 10.039], [1.471, 6.856, 5.905], [6.288, 8.472, 9.507], [9.812, 9.791, 9.495], [4.819, 0.511, 5.104], [2.021, 4.984, 12.204], [8.879, 8.308, 6.785], [7.619, 2.419, 12.187], [3.632, 4.993, 7.491], [3.628, 3.132, 5.458], [10.251, 8.317, 13.805], [0.827, 1.351, 9.156], [8.92, 9.75, 10.884], [9.522, 8.408, 11.479], [1.202, 9.896, 5.85], [1.726, 8.403, 5.371], [7.159, 5.558, 10.667], [1.096, 9.805, 7.455], [4.09, 7.516, 8.534], [7.354, 10.024, 5.372], [7.487, 6.63, 18.786], [10.195, 2.852, 11.169], [0.679, 2.814, 9.841], [10.402, 6.494, 5.638], [3.953, 10.035, 24.179], [9.21, 10.03, 24.191], [5.1, 1.282, 24.613], [2.897, 9.883, 20.445], [4.531, 3.457, 19.472], [0.174, 3.03, 22.794], [1.581, 2.822, 18.939], [5.425, 6.534, 22.794], [5.096, 4.784, 24.608], [5.934, 6.335, 14.866], [3.949, 6.531, 24.178], [7.956, 3.03, 22.608], [5.626, 1.434, 19.216], [1.291, 1.282, 23.076], [7.533, 4.819, 17.024], [0.335, 4.504, 19.268], [3.471, 5.018, 14.413], [8.184, 3.007, 20.509], [0.176, 10.031, 22.796], [7.951, 6.533, 22.607], [4.708, 10.513, 14.409], [6.532, 10.074, 19.116], [6.876, 8.179, 20.924], [1.286, 8.28, 23.072], [8.39, 6.554, 20.63], [2.857, 2.936, 20.475], [6.862, 4.819, 20.772], [2.66, 1.286, 24.551], [0.254, 8.525, 19.244], [10.353, 8.276, 24.606], [5.888, 4.794, 18.831], [5.095, 8.282, 24.609], [1.068, 3.771, 14.393], [9.457, 10.094, 18.793], [7.914, 1.282, 24.569], [8.063, 10.018, 20.478], [3.95, 3.031, 24.18], [6.762, 1.351, 20.944], [2.699, 6.528, 22.589], [1.535, 10.213, 18.801], [1.287, 4.78, 23.073], [2.705, 10.042, 22.591], [1.519, 1.253, 20.957], [5.431, 10.034, 22.799], [0.235, 1.253, 19.376], [9.285, 1.209, 20.783], [2.656, 4.783, 24.547], [9.208, 3.027, 24.19], [0.171, 6.529, 22.79], [9.401, 4.719, 20.698], [7.91, 8.282, 24.564], [6.541, 4.782, 23.09], [10.353, 4.778, 24.608], [3.761, 7.457, 16.285], [2.703, 3.029, 22.59], [9.605, 2.928, 18.969], [2.657, 8.284, 24.541], [0.933, 8.186, 17.354], [5.368, 8.221, 19.454], [9.301, 8.375, 20.696], [9.205, 6.528, 24.19], [3.064, 2.049, 14.08], [7.91, 4.781, 24.564], [7.96, 10.039, 22.608], [2.557, 9.141, 16.892], [10.357, 1.279, 24.611], [4.277, 8.611, 20.946], [6.545, 1.283, 23.093], [1.644, 4.594, 20.793], [5.43, 3.032, 22.8], [6.54, 8.283, 23.091], [1.448, 8.471, 20.808], [4.911, 4.83, 16.946], [5.38, 1.27, 17.098], [4.317, 3.926, 11.528], [6.014, 0.345, 15.722], [1.964, 9.025, 14.899], [3.977, 1.129, 20.282], [9.43, 9.748, 15.808], [8.962, 3.569, 14.918], [1.901, 2.189, 15.621], [5.762, 3.392, 14.099], [7.24, 9.998, 11.039], [7.59, 8.385, 13.797], [8.765, 6.028, 17.424], [8.717, 7.451, 12.929], [4.833, 6.379, 19.156], [2.565, 0.676, 16.383], [4.49, 5.942, 15.647], [7.732, 6.858, 11.359], [3.887, 9.258, 18.465], [0.162, 1.755, 15.861], [6.973, 2.895, 18.883], [8.999, 5.853, 13.564], [10.223, 4.968, 17.196], [7.475, 1.131, 15.152], [9.999, 6.53, 19.071], [5.822, 3.169, 12.436], [2.465, 3.409, 16.626], [8.792, 7.239, 16.221]]}, "run_times": ["melt and quench of 2 cells with the learned potential PET-MAD, 64 runs (172 atoms): 2,215 to 5,011 s each on 4 vCPUs (AMD EPYC, Intel Xeon).", "r²SCAN relaxation, 128 runs (172 atoms): 112 to 2,247 s each on 16 vCPUs (AMD EPYC, Intel Xeon).", "HSE06 single point, 4 runs (172 atoms): 556 to 752 s each on 16 vCPUs (AMD EPYC, Intel Xeon)."]}